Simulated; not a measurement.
{"formula": "CH5PO3N2", "space_group": "P-1", "property": "Bader charges", "method": {"name": "r²SCAN+rVV10, with Bader's analysis of the density", "program": "our DFT code", "known_error": "In our tests on over 100 crystals, our DFT code's and VASP's mean charges of an element differed by 0.01 e in the median, and by about 0.3 e at most, in perchlorates, where our DFT code's match a calculation with all the electrons."}, "notes": ["Sites are numbered by element in the order of the structure's list, and are given only where an element's atoms differ by 0.05 e or more.", "A Bader charge is not an oxidation state: in a salt it's usually smaller, and in an alloy it also counts how the atoms share the space.", "Our own script averages the atoms' charges, and gives any maximum of the density on a bond between two like atoms of a non-metal or metalloid to those atoms.", "The remaining notes are on the crystal's structure and ground state.", "In a crystal of molecules, the gap in r²SCAN+rVV10 was typically 35 to 45% narrower than by G₀W₀ in our tests."], "values": {"mean_charges_e": {"C": 0.8, "H": 0.54, "P": 3.7, "O": -1.51, "N": -1.34}, "charges_of_unlike_sites_e": {"H1": 0.51, "H2": 0.5, "H3": 0.51, "H4": 0.53, "H5": 0.67, "O1": -1.54, "O2": -1.54, "O3": -1.46}, "mean_basin_volumes_Å3": {"C": 7.0, "H": 2.2, "P": 3.4, "O": 17.0, "N": 15.5}}, "structure": {"cell": {"a": 4.781, "b": 5.879, "c": 7.787, "alpha": 100.25, "beta": 94.44, "gamma": 103.97}, "sites": [["C", "2i", 0.1051, 0.2798, 0.2081], ["H", "2i", 0.1156, 1.0258, 0.7202], ["H", "2i", 0.2129, 0.7642, 0.635], ["H", "2i", 0.2716, 0.0066, 0.0992], ["H", "2i", 0.4248, 0.285, 0.0488], ["H", "2i", 0.4035, 0.3296, 0.6108], ["P", "2i", 0.1637, 0.6073, 0.2503], ["O", "2i", 0.1072, 0.3358, 0.6926], ["O", "2i", 0.2841, 0.6965, 0.0965], ["O", "2i", 0.4012, 0.6854, 0.4191], ["N", "2i", 0.0951, 0.8472, 0.7159], ["N", "2i", 0.2777, 0.1849, 0.1123]], "relaxed_in": "r²SCAN+rVV10", "starting_structure": "a measured one from the Crystallography Open Database"}, "ground_state": {"method": "r²SCAN+rVV10", "program": "our DFT code", "energy_above_hull_meV_per_atom": 95, "magnetic_order": "none"}, "notes_on_the_results": {"notes": ["The remaining notes are on the crystal's structure and ground state.", "Its volume ends 8% smaller than in the measured structure from which it began. The calculation leaves out thermal and zero-point expansion."]}, "run_times": {"this_property": ["Our DFT code, r²SCAN+rVV10 single point with Bader charges (24 atoms, 192 k-points): 23 s on 16 vCPUs (Intel Xeon)."]}}